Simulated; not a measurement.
{"formula": "YbMn2Si2", "space_group": "I4/mmm", "property": "magnetic moments under pressure", "method": {"name": "r²SCAN, from cells of slightly less and more volume with the shape and atoms relaxed, at 0 K", "program": "dft", "known_error": "In our tests of r²SCAN on three strongly magnetic metals, the net moment's fall with pressure was within 12% of the measured one in two of them, but three times too small in YFe₂, and in 29 crystals whose d ln m/d ln V was 1 or more, another meta-GGA found no magnetic order in half, and typically differed by a factor of two in the rest."}, "notes": ["r²SCAN can give V, Cr or Mn moments that are too large, or that the real metal lacks, and may then make it far too soft. In one test, on ten metals in which a third or more of the atoms were of those elements and had at least 1 μB, three bulk moduli were 24 to 43% below the measured ones, and the rest within 18%.", "The values leave out spin–orbit coupling.", "The remaining notes are on the crystal's structure and ground state.", "r²SCAN binds trivalent Yb too weakly, by about 0.6 eV for each Yb atom beyond its usual error, and divalent YbCl₂ by 0.4, in our tests against measurement. It also puts Yb's filled 4f levels too high, which narrows the gap of a compound of divalent Yb or closes it.", "r²SCAN can give a metal moments that are too large, or that the real one lacks, and can choose the wrong order.", "r²SCAN's large moments on Mn made several metals' volumes over 5% too large in our tests."], "caution": "The crystal's structure or ground state is in some doubt; see the notes after the results.", "values": {"log_moment_slope_with_log_volume": 0.88, "hydrostatic_bulk_modulus_GPa": 78.6}, "structure": {"cell": {"a": 4.003, "c": 10.434}, "sites": [["Yb", "2a", 0, 0, 0], ["Mn", "4d", 0, 0.5, 0.25], ["Si", "4e", 0, 0, 0.3857]], "relaxed_in": "r²SCAN", "starting_structure": "a calculated one from the Materials Project"}, "ground_state": {"method": "r²SCAN", "program": "dft", "energy_above_hull_meV_per_atom": 0, "magnetic_order": "antiferromagnetic"}, "notes_on_the_results": {"notes": ["With 2% less and more volume (steps of 0.02 in ln V), and the shape and atoms relaxed, in the same magnetic order, the pressure changes by +1.64 and −1.50 GPa, which is a bulk modulus of 78.6 GPa. Each 1% of volume changes a by 0.38% and c by 0.23%.", "The integral of the spin density's size, which is 1.54 μB per atom, changes by −1.81% when squeezed and by +1.72% when stretched, so d ln m/d ln V is 0.88.", "The remaining notes are on the crystal's structure and ground state.", "Spin–orbit coupling takes the ground state's density of states at the Fermi level from 0.56 to 0.90 per eV per atom. So large a change may come from a sharp peak, and is then unreliable."]}, "run_times": {"this_property": ["r²SCAN relaxation in a fixed cell, 5 runs (5 atoms, 1,125 k-points, spin-polarised): from 33 s (1 step) to 57 s (3 steps) on 16 vCPUs (AMD EPYC), summing to 3.6 min."]}}